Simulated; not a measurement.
{"reaction": "TeMeI → TeMe + I", "what": "Loss of I from iodo(methyl)tellurium as a radical, in the gas", "ligands": {"Me": "methyl"}, "about": "Each species is calculated as one uncharged molecule in vacuum, in its lowest form found, whatever its form in a real solid, liquid or vapour. Molecules are chosen to fill series, and some have never been made.", "series": ["Loss of I from MMeI as a radical, in the gas", "Loss of X from TeMeX as a radical, in the gas", "Loss of I from TeIZ as a radical, in the gas"], "method": {"program": "The DFT code, in Gaussian basis sets, with all electrons and scalar relativity (X2C).", "structures": "Shapes, conformers and spins were searched with the learned potential OrbMol-v2. The lowest few of each spin were then relaxed in PBE0-D3(BJ), which also gave the harmonic vibrations. That used x2c-TZVPPall on C and H, and the energies' basis on other atoms.", "energies": "Single points on those structures, each with a search for lower electronic states, in x2c-TZVPPall (quadruple zeta from K on) with added diffuse functions, and with no counterpoise correction. Open shells are unrestricted, and so is a singlet where that lowers it. Each species has the spin that is lowest in ωB97M-V, which is the main method. ωB97M(2) is a double hybrid.", "CCSD(T)": "On restricted Hartree–Fock orbitals, in x2c-TZVPPall, plus MP2's change on going to x2c-QZVPPall with added diffuse functions. Hf to Hg instead have cc-pwCVTZ-PP and cc-pwCVQZ-PP, with core potentials. The valence is correlated, with any shells just under it, and the rest is frozen. It isn't extrapolated to a complete basis.", "thermal_terms": "An ideal gas at 1 bar, of rigid rotors with PBE0-D3(BJ)'s unscaled harmonic vibrations. The entropy of modes under about 100 cm⁻¹ is damped by Grimme's formula. Only one conformer counts, so entropies and free energies of floppy molecules are rough. All the methods share these terms, and the spin–orbit shift.", "charges_and_bond_orders": "Intrinsic charges and spin populations come from the DFT code's own form of intrinsic atomic orbitals, and bond orders are Wiberg–Mayer indices in similar orbitals.", "spin_orbit_coupling": "Its shift is that of self-consistent two-component PBE0, in a triple-zeta basis with spin–orbit core potentials on heavy atoms. A light degenerate radical has its first-order lowering instead, and a free F, Cl or Br atom has its hydride's shift plus that lowering (an atom's from the DFT code's built-in PBE atom)."}, "check_against_measurements": "On 36 measured main-group bond enthalpies (nearly all to H, halogens or alkyls, and none of them to Ga or In), ωB97M-V is off by a mean of 10 kJ/mol (3.1%), and passes the marks that were set beforehand. Its changes between like molecules are 18% off, and 40 of the 40 clear ones have the right sign. The other methods' mean errors are PBE0-D3(BJ) 4.7% on 39, r²SCAN-D4 5.4% on 39, ωB97M(2) 3.3%, CCSD(T) 3.3% on 38. Cases that the two ωB97M functionals were probably fitted to don't count for those.", "check_of_the_search": "Of 139 random reactions that were searched again, with 2.5 times the effort and other random starts, 0 of 263 species and 2 of 32 saddles came out over 4 kJ/mol lower. The largest fall in a barrier was 41 kJ/mol (13%). The reaction enthalpies moved by a mean of 0.1 kJ/mol (0.04%). That leaves out 1 whose repeat hadn't ended.", "doubts": ["TeMe has a degenerate ground state, whose spin–orbit lowering (about 22 kJ/mol to first order) is treated only roughly, and may be missed in part or wholly. Every method shares that error."], "products_less_reactants": {"enthalpy_at_298_K_kJ_per_mol": {"ωB97M-V": 150.5, "PBE0-D3(BJ)": 169.9, "r²SCAN-D4": 163.4, "ωB97M(2)": 166.1, "CCSD(T)": 162.4}, "agreement": "The 5 values agree on its sign. They span 19 kJ/mol, or 13% of ωB97M-V's.", "its_parts_kJ_per_mol": {"ωB97M-V electronic energy": 207.9, "spin–orbit shift": -52.8, "PBE0-D3(BJ) zero-point energy": -6.4, "heating to 298 K": 1.8}, "PBE0-D3(BJ)_entropy_at_298_K_J_per_mol_K": 110, "ωB97M-V_Gibbs_energy_at_1_bar_kJ_per_mol": {"298 K": 118, "500 K": 95, "700 K": 72}, "D3(BJ)_dispersion's_part_of_PBE0's_value_kJ_per_mol": 7.6}, "the_broken_bond_in_PBE0-D3(BJ)": {"ligand": "I", "distances_Å": {"Te–I": 2.687}, "bond_order": 0.97, "relaxed_force_constant_N_per_m": 170, "ligand's_intrinsic_charge_e": -0.15, "ligand's_Bader_charge_e": -0.23, "electronic_energy_to_part_the_unrelaxed_fragments_kJ_per_mol": 227, "their_relaxation_afterwards_kJ_per_mol": {"the rest": 0, "the ligand": 0}}, "ceilings_on_the_rate": {"method": "A rough ceiling, as no path was searched: the equilibrium constant, times the rate at which the two products would rejoin if every collision of hard spheres 5 Å across did so, and at most kT/h. A barrier to rejoining, a change of spin or the need to line up makes the real rate lower, perhaps by powers of ten. It's the forward rate alone, in the high-pressure limit, so a small molecule at a reactor's pressure can be far slower, and a surface far faster. The rates aren't checked against measurements, and an error of 10 kJ/mol changes one 8-fold at 300 °C. The methods share their entropies, whose error can be tenfold too, and isn't in the spread.", "200 °C": {"log10_of_the_rate_per_s": {"ωB97M-V": -1.1, "PBE0-D3(BJ)": -3.3, "r²SCAN-D4": -2.5, "ωB97M(2)": -2.8, "CCSD(T)": -2.4}, "spread_across_methods_in_powers_of_ten": 2.1, "in_ωB97M-V": {"set_by": "the products' parting", "ΔH_kJ_per_mol": 150, "log10_of_the_prefactor_of_exp(−ΔH/RT)_per_s": 15.5}}, "300 °C": {"log10_of_the_rate_per_s": {"ωB97M-V": 1.8, "PBE0-D3(BJ)": 0.0, "r²SCAN-D4": 0.6, "ωB97M(2)": 0.3, "CCSD(T)": 0.7}, "spread_across_methods_in_powers_of_ten": 1.8, "in_ωB97M-V": {"set_by": "the products' parting", "ΔH_kJ_per_mol": 150, "log10_of_the_prefactor_of_exp(−ΔH/RT)_per_s": 15.5}}, "400 °C": {"log10_of_the_rate_per_s": {"ωB97M-V": 3.8, "PBE0-D3(BJ)": 2.3, "r²SCAN-D4": 2.8, "ωB97M(2)": 2.6, "CCSD(T)": 2.9}, "spread_across_methods_in_powers_of_ten": 1.5, "in_ωB97M-V": {"set_by": "the products' parting", "ΔH_kJ_per_mol": 150, "log10_of_the_prefactor_of_exp(−ΔH/RT)_per_s": 15.4}}}, "species": [{"species": "TeMeI", "name": "iodo(methyl)tellurium", "formula": "CH3ITe", "spin": "singlet", "starts_relaxed": {"by the learned potential": 24, "by DFT, until clearly higher": 3}, "in_PBE0-D3(BJ)": {"bonds_to_the_centre": [{"ligand": "Me", "count": 1, "distances_Å": {"Te–C": 2.134}, "bond_order": 1.0, "relaxed_force_constant_N_per_m": 217, "ligand's_intrinsic_charge_e": -0.11}, {"ligand": "I", "count": 1, "distances_Å": {"Te–I": 2.687}, "bond_order": 0.97, "relaxed_force_constant_N_per_m": 170, "ligand's_intrinsic_charge_e": -0.15}], "angles_degrees": {"C–Te–I": [96]}, "centre's_charge_e": {"intrinsic": 0.26, "Bader": 0.4}, "dipole_moment_D": 1.97, "highest_filled_level_eV": -6.08, "orbital_gap_eV": 3.58, "zero_point_energy_kJ_per_mol": 97.5, "entropy_at_298_K_J_per_mol_K": 333, "strongest_harmonic_infrared_bands_[cm⁻¹,km/mol]": [[838, 10], [851, 4], [1439, 7], [1459, 10], [3072, 5]], "atoms_Å": "Te 0.000 0.000 0.000; C -0.228 -0.068 -2.121; H -1.284 -0.096 -2.373; H 0.263 0.793 -2.566; H 0.260 -0.987 -2.446; I -1.291 2.332 0.341"}}, {"species": "TeMe", "name": "methyltellurium", "formula": "CH3Te", "spin": "doublet", "⟨S²⟩_in_ωB97M-V": 0.753, "starts_relaxed": {"by the learned potential": 16, "by DFT, until clearly higher": 3}, "in_PBE0-D3(BJ)": {"bonds_to_the_centre": [{"ligand": "Me", "count": 1, "distances_Å": {"Te–C": 2.135}, "bond_order": 1.03, "relaxed_force_constant_N_per_m": 219, "ligand's_intrinsic_charge_e": -0.12}], "centre's_charge_e": {"intrinsic": 0.12, "Bader": 0.19}, "centre's_intrinsic_spin_population": 1.0, "dipole_moment_D": 1.29, "highest_filled_level_eV": -5.91, "orbital_gap_eV": 2.19, "zero_point_energy_kJ_per_mol": 91.1, "entropy_at_298_K_J_per_mol_K": 263, "strongest_harmonic_infrared_bands_[cm⁻¹,km/mol]": [[441, 16], [544, 4], [1250, 7], [1456, 10], [3070, 5]], "atoms_Å": "Te 0.000 0.000 0.000; C -0.967 1.304 1.387; H -1.546 2.053 0.854; H -0.231 1.764 2.041; H -1.639 0.683 1.980"}}, {"species": "I", "name": "iodine atom", "formula": "I", "smiles": "[I]", "spin": "doublet", "⟨S²⟩_in_ωB97M-V": 0.753}], "run_times": ["search over shapes, conformers and spins, with the learned potential OrbMol-v2, 2 runs (5 to 6 atoms): 19 to 28 s each on 4 vCPUs (AMD EPYC).", "PBE0-D3(BJ) relaxations and vibrations, in the DFT code, 3 runs (1 to 6 atoms): 6 to 203 s each on 4 vCPUs (AMD EPYC).", "single points in four functionals, with PBE0's charges and bond orders, in the DFT code, 3 runs (1 to 6 atoms): 7 to 106 s each on 4 vCPUs (AMD EPYC).", "PBE0 single points without and with spin–orbit coupling, in the DFT code, 3 runs (1 to 6 atoms): 4 to 15 s each on 4 vCPUs (AMD EPYC).", "CCSD(T) in a triple-zeta basis, and MP2 in a quadruple-zeta one, in the DFT code, 2 runs (5 to 6 atoms): 26 to 40 s each on 8 vCPUs (AMD EPYC).", "CCSD(T) in a triple-zeta basis, and MP2 in a quadruple-zeta one, in the DFT code (1 atoms): 5 s on 4 vCPUs (AMD EPYC).", "PBE0-D3(BJ) single points of the two unrelaxed fragments, in the DFT code (5 atoms): 10 s on 4 vCPUs (AMD EPYC)."]}